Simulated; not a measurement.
{"material": "amorphous Sr₀.₉Zn₀.₁O₀.₈₆N₀.₁ on monolayer WS₂", "family": "amorphous insulators on monolayer channels", "design": {"channel": "WS2", "host": "Sr", "guest": "Zn", "share": 0.1, "nitrogen": 0.1}, "what": "one periodic stack of partly crystallised Sr₀.₉Zn₀.₁O₀.₈₆N₀.₁ and monolayer WS₂, with two interfaces", "formula": "Sr53W12Zn6H8N6O54S24", "method": "A stack is periodic, with one perfect trigonal prismatic sheet of 12 formula units between the two faces of a film of the insulator. The film was melted and quenched alone by the learned potential PET-MAD, with every mass set to 25 u, and four hydrogens on each face, which extra anions balance (two H₂O in an oxide). Restraints kept it within 21 Å, the anions apart, and each hydrogen on an anion near its face. That potential, with D3's dispersion, laid the sheet on the film and set the stack's height. Then r²SCAN+rVV10 relaxed its atoms for up to about eight steps at Γ, and r²SCAN at one other k-point lined up the sheet and the film's middle by the potentials at their atoms. The insulator's edges are medians over 6 cells of the glass alone, which PET-MAD quenched and r²SCAN relaxed. They are from PBE0 with 1/ε∞ of exact exchange, in one snapshot of PET-MAD's zero-point and 300 K vibrations. The sheet is cut from the 2H crystal, as r²SCAN+rVV10 relaxes that. Its edges are the free sheet's in HSE06, each moved as spin–orbit coupling moves r²SCAN's. The code is our DFT code, but for the crystal, the spin–orbit shifts and the glass's ε∞, which are VASP's.", "check_against_measurements": {"summary": "This method failed its check, against 20 barriers for holes by photoemission on MoS₂ and WS₂ of one or more layers. A change of insulator was 1.31 eV off (root mean square), where 0.5 was allowed and predicting no change gives 1.28. The values were 1.0 eV off, and the worst, one each of TiO₂ and ZnO, 2.5 eV. Three changes of channel on silica were 0.95 eV off, against 0.57. Six conduction edges by internal photoemission were from 0.4 eV too low to 1.4 eV too high. These figures are from before hydrogen was tethered to the anions in the melt. The channel's gap, which the barrier for electrons subtracts, is unchecked, as are the density, the permittivity and the bonds.", "properties": {}}, "caveats": ["The barriers rest on the dipoles of the film's faces, which the potential and the assumed amount of hydrogen set, and the standard errors leave that out. The potential feels no long-range field, and nothing keeps a film unpolarised. So a stack's barriers are for the film's middle, between faces whose own can differ by 2 eV. An insulator that is grown on a sheet may meet it quite differently, and its screening of the sheet's gap isn't included.", "A stack has a gap if r²SCAN gives it over 0.3 eV at its one k-point. The others are averaged in, and the mean is unsound if they are the majority.", "By our own rule, a cell is partly crystallised if its cations' strongest Bragg peak is over half a perfect crystal's. Glassy ones have 0.15 to 0.4 of it, and some lie between.", "The hybrid's gaps of these glasses can miss those of real films by about 2 eV either way. Silica's is 9.9 eV against a measured 8.9 (Afanas'ev and Stesmans, 2000).", "The quick quench leaves defects in some films, such as molecules of water, or silicon with under four anions."], "this_stack": {"electron_barrier_ev": null, "hole_barrier_ev": null, "r2scan_gap_at_one_k_point_ev": 0.035}, "mean_of_all_stacks": {"electron_barrier_ev": null, "hole_barrier_ev": null, "percent_with_a_gap": 6.25}, "partly_crystallised": true, "strongest_bragg_peak_of_the_cations": 0.591, "closest_pair_across_without_hydrogen": {"atoms": "S–Zn", "angstrom": 2.39}, "hydrogens_on_no_anion": 0, "quench_ps": 15.3, "structure_from_learned_potential": {"lattice_angstrom": [[10.97, 0.0, 0.0], [-5.485, 9.5, 0.0], [0.0, 0.0, 27.207]], "sites_fractional": [["W", 0.1823, 0.6647, 0.0576], ["S", 0.8488, 0.3274, 0.0024], ["S", 0.8477, 0.3308, 0.1156], ["W", 0.3472, 0.9964, 0.058], ["S", 0.0148, 0.6625, 0.9991], ["S", 0.0145, 0.6661, 0.1129], ["W", 0.1804, 0.1629, 0.0576], ["S", 0.8459, 0.829, 0.9983], ["S", 0.8488, 0.8297, 0.1146], ["W", 0.3478, 0.4967, 0.0587], ["S", 0.0139, 0.1645, 0.9996], ["S", 0.0133, 0.1598, 0.1144], ["W", 0.511, 0.827, 0.0584], ["S", 0.1823, 0.4969, 0.0005], ["S", 0.183, 0.5009, 0.1157], ["W", 0.5141, 0.3294, 0.0579], ["S", 0.1821, 0.9985, 0.9996], ["S", 0.1786, 0.995, 0.1151], ["W", 0.6814, 0.663, 0.0573], ["S", 0.3475, 0.33, 0.0005], ["S", 0.3473, 0.3296, 0.1163], ["W", 0.8486, 0.9951, 0.057], ["S", 0.5136, 0.6627, 0.0008], ["S", 0.5149, 0.6624, 0.1162], ["W", 0.6794, 0.1624, 0.0589], ["S", 0.3476, 0.8302, 0.0001], ["S", 0.3467, 0.8302, 0.1162], ["W", 0.8477, 0.4966, 0.0573], ["S", 0.5154, 0.1629, 0.0006], ["S", 0.5124, 0.1635, 0.1157], ["W", 0.0138, 0.831, 0.056], ["S", 0.6802, 0.4948, 0.9992], ["S", 0.6822, 0.4972, 0.1147], ["W", 0.0165, 0.3305, 0.0586], ["S", 0.6786, 0.9945, 0.0024], ["S", 0.6815, 0.9929, 0.1143], ["O", 0.7352, 0.6364, 0.5147], ["Sr", 0.447, 0.4788, 0.6422], ["O", 0.0022, 0.8574, 0.2749], ["Sr", 0.9047, 0.5547, 0.4963], ["O", 0.5633, 0.5409, 0.3281], ["Sr", 0.9609, 0.4612, 0.7828], ["O", 0.6826, 0.9183, 0.7814], ["O", 0.8424, 0.8586, 0.4049], ["Zn", 0.6569, 0.2233, 0.4413], ["O", 0.3681, 0.1174, 0.5531], ["Sr", 0.882, 0.6823, 0.2078], ["Zn", 0.1638, 0.5356, 0.2031], ["O", 0.6797, 0.761, 0.2296], ["Sr", 0.3041, 0.5686, 0.789], ["O", 0.322, 0.9362, 0.2763], ["Sr", 0.1314, 0.6895, 0.29], ["Sr", 0.2735, 0.899, 0.7447], ["Sr", 0.4121, 0.7907, 0.644], ["Sr", 0.9694, 0.2214, 0.8518], ["O", 0.5613, 0.4567, 0.7314], ["O", 0.2186, 0.0451, 0.3704], ["O", 0.4771, 0.0016, 0.4499], ["Sr", 0.2942, 0.2837, 0.7491], ["Sr", 0.819, 0.6673, 0.6064], ["O", 0.8928, 0.7998, 0.7314], ["O", 0.1122, 0.8308, 0.4791], ["Sr", 0.6491, 0.7176, 0.7247], ["Sr", 0.7948, 0.9894, 0.6111], ["Sr", 0.4803, 0.5123, 0.2427], ["Sr", 0.2875, 0.7462, 0.4687], ["Sr", 0.7683, 0.8341, 0.3175], ["Sr", 0.1782, 0.8437, 0.5735], ["Sr", 0.0151, 0.456, 0.3972], ["O", 0.4466, 0.699, 0.8648], ["Sr", 0.2722, 0.4163, 0.4707], ["O", 0.2111, 0.3723, 0.3777], ["Sr", 0.5584, 0.0134, 0.8278], ["O", 0.6325, 0.0906, 0.2117], ["O", 0.9626, 0.9924, 0.8515], ["O", 0.4941, 0.1025, 0.7523], ["O", 0.6245, 0.7407, 0.6302], ["O", 0.7343, 0.082, 0.8953], ["O", 0.5324, 0.3091, 0.4242], ["O", 0.7611, 0.2529, 0.8148], ["O", 0.3763, 0.7869, 0.5552], ["Sr", 0.0421, 0.7993, 0.3947], ["Sr", 0.2236, 0.106, 0.862], ["Sr", 0.4983, 0.8629, 0.2502], ["Sr", 0.0882, 0.3454, 0.6757], ["O", 0.2496, 0.2345, 0.6606], ["Sr", 0.117, 0.3483, 0.2963], ["O", 0.4696, 0.6591, 0.4453], ["O", 0.8314, 0.3816, 0.7044], ["O", 0.5691, 0.8694, 0.3357], ["O", 0.7372, 0.9657, 0.5181], ["Sr", 0.4373, 0.9931, 0.3588], ["O", 0.3463, 0.5841, 0.7014], ["O", 0.2182, 0.7125, 0.3763], ["O", 0.1488, 0.8643, 0.8872], ["Sr", 0.5434, 0.6974, 0.5382], ["N", 0.6322, 0.411, 0.6227], ["O", 0.2618, 0.2014, 0.2697], ["Sr", 0.3022, 0.0826, 0.4651], ["Sr", 0.9361, 0.0312, 0.7638], ["Sr", 0.5484, 0.0366, 0.5406], ["N", 0.7275, 0.6232, 0.8606], ["N", 0.0247, 0.4514, 0.8818], ["N", 0.7654, 0.5416, 0.8549], ["Sr", 0.4408, 0.147, 0.6462], ["Sr", 0.1829, 0.1971, 0.5716], ["Sr", 0.3926, 0.6339, 0.3596], ["O", 0.615, 0.0631, 0.6316], ["O", 0.3017, 0.5931, 0.2571], ["Sr", 0.3781, 0.2967, 0.3559], ["N", 0.8059, 0.1913, 0.4087], ["Sr", 0.5735, 0.3166, 0.7979], ["Sr", 0.5581, 0.3687, 0.5362], ["Sr", 0.6533, 0.9231, 0.4305], ["O", 0.9071, 0.1047, 0.303], ["Sr", 0.9919, 0.7951, 0.813], ["O", 0.1056, 0.1538, 0.478], ["Zn", 0.6884, 0.4305, 0.6899], ["O", 0.1723, 0.0352, 0.7732], ["N", 0.9939, 0.5871, 0.5828], ["O", 0.7277, 0.2872, 0.5122], ["Zn", 0.7732, 0.1554, 0.3384], ["Sr", 0.8145, 0.3388, 0.6121], ["O", 0.9523, 0.4315, 0.3115], ["O", 0.0158, 0.573, 0.2148], ["O", 0.3578, 0.3526, 0.8339], ["O", 0.913, 0.1021, 0.6836], ["O", 0.0995, 0.4853, 0.485], ["O", 0.1721, 0.6973, 0.7987], ["Sr", 0.2226, 0.693, 0.8884], ["Sr", 0.9226, 0.8956, 0.5013], ["O", 0.4898, 0.1747, 0.8769], ["O", 0.6635, 0.4322, 0.2309], ["Sr", 0.0702, 0.9737, 0.6742], ["O", 0.087, 0.3255, 0.7691], ["Sr", 0.7137, 0.1289, 0.7206], ["Sr", 0.7627, 0.3276, 0.8995], ["Zn", 0.0907, 0.4973, 0.5601], ["O", 0.6255, 0.189, 0.3073], ["Sr", 0.0203, 0.0684, 0.2295], ["O", 0.0553, 0.3133, 0.2112], ["O", 0.2575, 0.905, 0.6587], ["O", 0.0227, 0.3014, 0.583], ["O", 0.8628, 0.561, 0.4051], ["Sr", 0.7141, 0.8524, 0.8686], ["Zn", 0.192, 0.0032, 0.2989], ["O", 0.9923, 0.9295, 0.5889], ["Sr", 0.4454, 0.5025, 0.8994], ["Sr", 0.7271, 0.4241, 0.3371], ["Sr", 0.6629, 0.5953, 0.4267], ["Sr", 0.8333, 0.3217, 0.235], ["O", 0.3818, 0.4396, 0.5501], ["Sr", 0.9087, 0.2193, 0.4999], ["Sr", 0.4616, 0.1585, 0.2361], ["Sr", 0.0169, 0.1145, 0.392], ["H", 0.6785, 0.7839, 0.1953], ["H", 0.6412, 0.0748, 0.1773], ["H", 0.6598, 0.4246, 0.1951], ["H", 0.0424, 0.2909, 0.1765], ["H", 0.4727, 0.1435, 0.9107], ["H", 0.7226, 0.0557, 0.9297], ["H", 0.047, 0.441, 0.9179], ["H", 0.1035, 0.8623, 0.9178]]}, "structure_after_r2scan": {"lattice_angstrom": [[10.97, 0.0, 0.0], [-5.485, 9.5, 0.0], [0.0, 0.0, 27.207]], "sites_fractional": [["W", 0.219, 0.6792, 0.056], ["S", 0.8835, 0.3501, 0.0004], ["S", 0.8838, 0.3521, 0.1117], ["W", 0.3931, 0.0318, 0.0566], ["S", 0.052, 0.6904, 0.9992], ["S", 0.0518, 0.6942, 0.1106], ["W", 0.217, 0.1884, 0.0559], ["S", 0.8796, 0.8514, 0.9901], ["S", 0.8854, 0.8573, 0.1205], ["W", 0.37, 0.5155, 0.0562], ["S", 0.0495, 0.1894, 0.9977], ["S", 0.0474, 0.1861, 0.1112], ["W", 0.5487, 0.8531, 0.0566], ["S", 0.2222, 0.5259, 0.992], ["S", 0.2206, 0.5263, 0.1188], ["W", 0.5457, 0.3508, 0.0558], ["S", 0.2191, 0.0225, 0.9989], ["S", 0.2165, 0.0206, 0.1139], ["W", 0.7313, 0.7016, 0.0556], ["S", 0.3805, 0.3523, 0.9978], ["S", 0.3812, 0.3528, 0.115], ["W", 0.8877, 0.0053, 0.0548], ["S", 0.5513, 0.6867, 0.9996], ["S", 0.55, 0.6849, 0.1132], ["W", 0.7025, 0.1867, 0.0563], ["S", 0.3837, 0.8564, 0.9995], ["S", 0.3826, 0.8547, 0.1137], ["W", 0.8829, 0.5205, 0.0553], ["S", 0.5475, 0.192, 0.9954], ["S", 0.5479, 0.1946, 0.1172], ["W", 0.0373, 0.8607, 0.0548], ["S", 0.7156, 0.522, 0.9981], ["S", 0.7165, 0.5222, 0.1121], ["W", 0.0698, 0.3716, 0.0554], ["S", 0.7187, 0.0213, 0.0015], ["S", 0.7229, 0.0224, 0.1108], ["O", 0.7266, 0.6282, 0.515], ["Sr", 0.4414, 0.4756, 0.6443], ["O", 0.9939, 0.8452, 0.276], ["Sr", 0.8938, 0.5436, 0.4958], ["O", 0.5555, 0.533, 0.3287], ["Sr", 0.9277, 0.4513, 0.7832], ["O", 0.6959, 0.9096, 0.7842], ["O", 0.835, 0.8494, 0.4058], ["Zn", 0.6466, 0.2091, 0.4414], ["O", 0.3586, 0.1094, 0.5536], ["Sr", 0.8797, 0.6727, 0.2065], ["Zn", 0.1635, 0.5304, 0.2036], ["O", 0.6683, 0.7487, 0.2311], ["Sr", 0.2775, 0.5765, 0.7917], ["O", 0.3139, 0.9253, 0.2764], ["Sr", 0.1221, 0.6796, 0.2902], ["Sr", 0.2275, 0.8886, 0.7453], ["Sr", 0.4091, 0.7941, 0.6502], ["Sr", 0.9914, 0.2442, 0.8572], ["O", 0.5583, 0.4429, 0.7349], ["O", 0.2105, 0.0364, 0.3708], ["O", 0.4681, 0.992, 0.4508], ["Sr", 0.2908, 0.3184, 0.7513], ["Sr", 0.8124, 0.6589, 0.6057], ["O", 0.9188, 0.8105, 0.7391], ["O", 0.1047, 0.8231, 0.4791], ["Sr", 0.665, 0.7151, 0.73], ["Sr", 0.7876, 0.9838, 0.6118], ["Sr", 0.4722, 0.5019, 0.2429], ["Sr", 0.2783, 0.7369, 0.4705], ["Sr", 0.7639, 0.8207, 0.3173], ["Sr", 0.1698, 0.8342, 0.5745], ["Sr", 0.0058, 0.446, 0.3967], ["O", 0.4333, 0.7218, 0.8628], ["Sr", 0.2643, 0.409, 0.471], ["O", 0.2041, 0.3658, 0.3778], ["Sr", 0.5392, 0.9735, 0.825], ["O", 0.6243, 0.0758, 0.2095], ["O", 0.9641, 0.0015, 0.8554], ["O", 0.4729, 0.0419, 0.7452], ["O", 0.6225, 0.736, 0.6342], ["O", 0.7356, 0.0893, 0.8925], ["O", 0.5252, 0.2994, 0.4224], ["O", 0.7243, 0.2394, 0.8095], ["O", 0.3707, 0.7809, 0.5582], ["Sr", 0.0345, 0.7911, 0.3949], ["Sr", 0.218, 0.1154, 0.8682], ["Sr", 0.4939, 0.8554, 0.2518], ["Sr", 0.0701, 0.3434, 0.6772], ["O", 0.2432, 0.2346, 0.6623], ["Sr", 0.1052, 0.3374, 0.2966], ["O", 0.4611, 0.6511, 0.4462], ["O", 0.8275, 0.3682, 0.7009], ["O", 0.571, 0.8709, 0.3378], ["O", 0.7285, 0.9565, 0.5188], ["Sr", 0.4227, 0.9819, 0.3597], ["O", 0.3328, 0.568, 0.7055], ["O", 0.2133, 0.7065, 0.3771], ["O", 0.1336, 0.8689, 0.8932], ["Sr", 0.5356, 0.691, 0.5405], ["N", 0.6232, 0.4046, 0.6236], ["O", 0.2549, 0.1918, 0.2698], ["Sr", 0.2934, 0.0751, 0.4658], ["Sr", 0.9508, 0.0386, 0.7685], ["Sr", 0.5384, 0.0285, 0.5418], ["N", 0.6951, 0.6185, 0.8548], ["N", 0.9875, 0.461, 0.8786], ["N", 0.7058, 0.5187, 0.8486], ["Sr", 0.4324, 0.1365, 0.6498], ["Sr", 0.1769, 0.1937, 0.573], ["Sr", 0.3859, 0.6275, 0.3595], ["O", 0.6093, 0.0569, 0.6311], ["O", 0.296, 0.5849, 0.2608], ["Sr", 0.3691, 0.2881, 0.3552], ["N", 0.7977, 0.1805, 0.4078], ["Sr", 0.5182, 0.2481, 0.791], ["Sr", 0.5483, 0.36, 0.5379], ["Sr", 0.6444, 0.9124, 0.4316], ["O", 0.8995, 0.0907, 0.3024], ["Sr", 0.9705, 0.7762, 0.8246], ["O", 0.098, 0.1465, 0.4781], ["Zn", 0.6844, 0.4213, 0.6908], ["O", 0.2099, 0.082, 0.7788], ["N", 0.9817, 0.5779, 0.5811], ["O", 0.7176, 0.2775, 0.5121], ["Zn", 0.7498, 0.1226, 0.3381], ["Sr", 0.8012, 0.3274, 0.6109], ["O", 0.9439, 0.4252, 0.3106], ["O", 0.0131, 0.5651, 0.2145], ["O", 0.3042, 0.364, 0.8412], ["O", 0.9101, 0.0911, 0.6854], ["O", 0.09, 0.4757, 0.4845], ["O", 0.1465, 0.6983, 0.8026], ["Sr", 0.2024, 0.6961, 0.8931], ["Sr", 0.915, 0.8871, 0.5017], ["O", 0.4582, 0.1307, 0.8721], ["O", 0.6544, 0.4211, 0.2289], ["Sr", 0.0637, 0.9816, 0.6724], ["O", 0.0628, 0.3272, 0.7703], ["Sr", 0.7135, 0.1171, 0.7229], ["Sr", 0.725, 0.3078, 0.8949], ["Zn", 0.0802, 0.4866, 0.5605], ["O", 0.6119, 0.1724, 0.3055], ["Sr", 0.0142, 0.0596, 0.2281], ["O", 0.0521, 0.3083, 0.2109], ["O", 0.2436, 0.8992, 0.658], ["O", 0.0101, 0.2901, 0.5832], ["O", 0.8561, 0.5535, 0.4048], ["Sr", 0.7264, 0.8666, 0.8753], ["Zn", 0.1837, 0.9944, 0.2988], ["O", 0.9842, 0.9241, 0.5888], ["Sr", 0.4333, 0.5258, 0.9001], ["Sr", 0.7162, 0.4042, 0.3392], ["Sr", 0.6533, 0.585, 0.4268], ["Sr", 0.8261, 0.3128, 0.2332], ["O", 0.3746, 0.4338, 0.5508], ["Sr", 0.8994, 0.2096, 0.4999], ["Sr", 0.4522, 0.1455, 0.2338], ["Sr", 0.0074, 0.105, 0.392], ["H", 0.6712, 0.7736, 0.1967], ["H", 0.6408, 0.0575, 0.1761], ["H", 0.65, 0.4134, 0.1931], ["H", 0.0533, 0.2881, 0.1761], ["H", 0.4366, 0.0902, 0.9047], ["H", 0.7262, 0.0652, 0.9273], ["H", 0.9925, 0.4542, 0.9163], ["H", 0.0842, 0.8698, 0.9224]]}, "definitions": "The barrier for holes is the channel's valence edge less the insulator's, and that for electrons is the insulator's conduction edge less the channel's. By our own rule, the glass's valence edge passes over one filled level for every 20 anions, which in oxides usually puts it 0.2 to 0.7 eV under the highest, and with nitrogen can put it further. Its conduction edge passes over up to as many empty levels that are spread over fewer than ten atoms.", "notes_on_the_results": {"why_null": "Most of this design's stacks have no gap, so charge can cross their interfaces and pin the line-up. The mean barriers are left null, as are those of each stack with no gap."}, "run_times": ["r²SCAN and HSE06 on the channel in our DFT code, 2 runs (3 to 12 atoms): 22 to 28 s each on 16 vCPUs (AMD EPYC, Intel Xeon).", "melt, quench and vibrations of the glass with PET-MAD, 6 runs (104 atoms): 2,010 to 2,328 s each on 4 vCPUs (AMD EPYC).", "r²SCAN relaxation of the glass in our DFT code, 6 runs (104 atoms): 210 to 1,118 s each on 16 vCPUs (AMD EPYC, Intel Xeon).", "levels of the glass in our DFT code, once with HSE06 and twice with dielectric-dependent PBE0, 6 runs (104 atoms): 412 to 640 s each on 16 vCPUs (AMD EPYC, Intel Xeon).", "melt and quench of the film with PET-MAD, 16 runs (127 atoms): 1,657 to 3,925 s each on 4 vCPUs (AMD EPYC).", "relaxation of the sheet on the film with PET-MAD and D3, 16 runs (163 atoms): 245 to 634 s each on 4 vCPUs (AMD EPYC).", "r²SCAN+rVV10 relaxation of the stack in our DFT code, 16 runs (163 atoms): 104 to 286 s each on 16 vCPUs (AMD EPYC, Intel Xeon)."]}